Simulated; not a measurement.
{"formula": "Ni2P2O7", "space_group": "C2/m", "property": "electronic permittivity and Born charges", "method": {"name": "HSE06 perturbation theory, with the ions held, on the structure from r²SCAN+U (U = 2.4 eV on Ni), in its magnetic order", "program": "dft", "known_error": "In our tests of HSE06 on 15 magnetic insulators, beside four in which it gave no value or didn't finish, the electronic permittivity was typically 6% from the measured one, and no crystal's mean error was much over 10%, except in two compounds of Eu, whose values were 20 and 51% too high."}, "notes": ["The indices and the reflectance, at normal incidence, hold well below the gap and above the vibrations, and the polarisability is by Clausius and Mossotti's relation. A single permittivity is a mean over directions, and the single index and the reflectance follow from the mean electronic permittivity. The principal indices are listed lowest first, and the birefringence is their spread.", "Tensors have x along a and y in the plane of a and b, and a Born tensor is that of the atom at its site's listed position, with a row for each direction of the field. An element's sites are numbered in the structure's order.", "The structure's stability wasn't tested in HSE06.", "The remaining notes are on the crystal's structure and ground state.", "A real form can lie above another if it is made at high pressure or temperature. DFT can also misrank two forms, as r²SCAN puts rutile above anatase, and hcp Co above bcc.", "In our tests on oxides of divalent Mn or Ni, the gap in r²SCAN with a U was mostly too narrow, by up to 1.8 eV.", "r²SCAN+U can choose the wrong magnetic order, or give one to a crystal that really has none."], "structure": {"cell": {"a": 6.434, "b": 8.254, "c": 4.472, "beta": 102.87}, "sites": [["Ni", "4g", 0, 0.3135, 0], ["P", "4i", 0.2206, 0, 0.4079], ["O", "2c", 0, 0, 0.5], ["O", "4i", 0.3796, 0, 0.7171], ["O", "8j", 0.2298, 0.154, 0.2234]], "relaxed_in": "r²SCAN+U (U = 2.4 eV on Ni)", "starting_structure": "a calculated one from the Materials Project"}, "values": {"electronic_permittivity": 3.1, "refractive_index": 1.76, "principal_refractive_indices": [1.751, 1.756, 1.777], "birefringence": 0.026, "reflectance_below_the_gap": 0.076, "electronic_polarisability_Å3_per_formula_unit": 11.4, "electronic_permittivity_tensor": [[3.16, 0, 0.01], [0, 3.08, 0], [0.01, 0, 3.07]], "born_charges_e": [{"site": "Ni", "mean": 2.32, "tensor": [[2.43, 0, 0.07], [0, 2.37, 0], [0.09, 0, 2.17]]}, {"site": "P", "mean": 4.07, "tensor": [[4.35, 0, -0.11], [0, 3.75, 0], [-0.16, 0, 4.11]]}, {"site": "O1", "mean": -2.11, "tensor": [[-4.07, 0, 0.86], [0, -0.99, 0], [0.83, 0, -1.28]]}, {"site": "O2", "mean": -1.82, "tensor": [[-1.59, 0, -0.66], [0, -1.47, 0], [-0.59, 0, -2.4]]}, {"site": "O3", "mean": -1.76, "tensor": [[-1.58, -0.03, 0.13], [0.04, -2.08, 0.69], [0.12, 0.73, -1.62]]}]}, "ground_state": {"method": "r²SCAN+U", "program": "dft", "energy_above_hull_meV_per_atom": 10, "magnetic_order": "antiferromagnetic"}, "notes_on_the_results": {"notes": ["The remaining notes are on the crystal's structure and ground state.", "The crystal lies 10 meV per atom above another structure of this formula, a measured one (COD 1007247) in space group P2_1/c."]}, "run_times": {"this_property": ["HSE06 single point (22 atoms, 12 k-points, spin-polarised): 32 s on 16 vCPUs (Intel Xeon).", "HSE06 DFPT permittivity and Born charges with their ground state (22 atoms, 12 k-points, spin-polarised): 15 min on 16 vCPUs (Intel Xeon).", "Together these used 4.2 vCPU-hours."]}}